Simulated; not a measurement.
{"fragment": "HBr", "formula": "HBr", "face": "Al₃Ta(110)", "about": "Part of a network of reactions for the thermal atomic layer deposition of Al3Ta on itself. The slab was cut from the crystal at rev-vdW-DF2's lattice (a = 3.846, c = 8.550 Å), and is 8.1 Å thick, with its lowest 57% of atoms held and Al outermost. In rev-vdW-DF2 it had the lowest surface energy of 23 endings of 9 low-index faces that aren't polar, each in its smallest cell, at chemical potentials midway between those of the film's equilibria with its two neighbouring solids. In rev-vdW-DF2's tests of this slab with Cl, CO and an adatom, a finer k-mesh than the energies' moved an energy of adsorption by up to 0.01 eV (0.7%), a wider cell (where the site was the same) by 0.01 eV (0.6%), and more held layers by 0.04 eV (2.3%), where the percentages are of those energies' mean size.", "method": "Plane-wave PAW DFT. rev-vdW-DF2 made the structures and vibrations, from starts that learned potentials proposed, and r²SCAN+rVV10, optB88-vdW and RPBE are single points on those structures. optB88-vdW is close kin to rev-vdW-DF2, so their agreement shows little, and RPBE has no dispersion, so it binds large fragments too weakly. A star marks what is adsorbed. Each fragment is alone in its cell on a clean face, where a film that grows is crowded and rough. Energies are electronic, with no zero-point energy unless they say so. The slab is Al66Ta18, with its lowest 48 atoms held, in a cell of 1.40 nm² by 25 Å, with a dipole correction. Its k-mesh is 2×2 shifted for structures and 3×3 for energies, which are extrapolated from a Gaussian smearing of 0.2 eV. Each energy had a search for lower electronic states. rev-vdW-DF2's also tested for a magnet, and the other methods have spin only where it found one. Free molecules and solids were relaxed in rev-vdW-DF2 too, in cells and meshes of their own, and each method has one cutoff for them and the slab. Atoms count as bonded within 1.22 times the sum of their covalent radii plus 0.1 Å, and hollows of different stacking aren't told apart. Wavenumbers are with the slab held still, so by the reduced mass the stretch of a bond to one of its atoms is too low, by up to about half where that atom is much the lighter.", "search": "The learned potential PET-MAD relaxed 32 starts, which were made by docking it at random sites. It then tried 16 changes to the lowest. Another learned potential relaxed 48 more starts. DFT relaxed 5 of the proposed structures.", "known_errors": ["Against 9 binding energies of H, O and small molecules on Ru, Rh and Ir, derived from measurements, the mean absolute error was 0.33 eV (29% of the mean size) in rev-vdW-DF2, 0.49 (43%) in r²SCAN+rVV10, 0.33 (29%) in optB88-vdW and 0.29 (25%) in RPBE. In rev-vdW-DF2, all of them were too strong. RPBE's error is mostly that of NH₃ and two alkanes, which it binds too weakly or not at all. In rev-vdW-DF2, 7 differences between them of over 0.2 eV (0.61 on average) were 25% off, and 100% had the right sign. So rev-vdW-DF2 missed our pass mark (0.2 eV and 25%, with differences under 50% off and 85% right in sign). Trends between faces are barely tested. No measured case had a halogen, a precursor or a large ligand, or was on Mo or a compound.", "A random 75 early fragments were searched again, about three times as hard and from another seed. In rev-vdW-DF2 that found a state over 0.1 eV lower (3% of a mean formation energy) in 6 of them, by at most 0.8 eV. The larger ones among them had had about 50 to 65 starts on PET-MAD, where later ones have 112."], "first_starts_that_became_something_else_on_PET-MAD": {"Br* + H*": 13}, "adsorption_energy_eV": {"reaction": "HBr(g) → HBr*", "rev-vdW-DF2": -0.31, "r²SCAN+rVV10": -0.3, "optB88-vdW": -0.33, "RPBE": -0.03, "range": "0.30 eV, 124% of their mean size (0.03 eV without RPBE)", "signs": "too near zero to tell"}, "desorption": {"about": "Whole, by detailed balance with an ideal gas, assuming that every collision sticks with no barrier, on 15 sites a nm². It may react sooner. The adsorbate's atoms vibrate harmonically on a rigid slab, with imaginary modes and those under 50 cm⁻¹ raised to that, which understates the entropy of what is loosely bound.", "°C": [200, 300, 400], "rev-vdW-DF2_zero_point_change_on_adsorbing_eV": 0.0, "free_energy_of_adsorption_at_10_Pa_eV": {"rev-vdW-DF2": [0.67, 0.87, 1.06], "r²SCAN+rVV10": [0.68, 0.88, 1.07], "optB88-vdW": [0.64, 0.84, 1.04]}, "log10_rate_constant_per_s": {"rev-vdW-DF2": [11.1, 11.5, 11.8], "r²SCAN+rVV10": [11.2, 11.6, 11.9], "optB88-vdW": [10.8, 11.3, 11.6], "range": [0.4, 0.3, 0.3]}, "unbound_at_this_structure_or_too_weakly_bound_for_a_rate_in": ["RPBE"]}, "in_rev-vdW-DF2": {"bonded": "no bond to the slab", "bonds_to_the_slab_Å": "none, and the nearest contact is 2.87 Å", "own_bonds_Å": {"Br1–H2": 1.48}, "bader_charge_e": -0.13, "bader_charges_e": {"Br1": -0.23, "H2": 0.1}, "work_function_eV": {"clean": 4.01, "with_it": 4.24}, "largest_move_of_a_slab_atom_Å": 0.01, "wavenumbers_cm-1": "10 14 42 162 264 2035", "structure_Å": "Br1 0.00 0.00 3.17; H2 -0.41 0.02 1.75"}, "run_times": ["a search for a fragment's poses with the learned potential PET-MAD (86 atoms): 99 s on 16 vCPUs (AMD EPYC).", "relaxations with a learned potential, and not DFT (86 atoms): 7 s on one shared H100.", "rev-vdW-DF2 relaxation of a slab, 6 runs (84 to 86 atoms): 35 to 100 s each on 16 vCPUs (AMD EPYC).", "rev-vdW-DF2 single point on a slab, with a search for lower electronic states, 3 runs (84 to 86 atoms): 18 to 240 s each on 16 vCPUs (AMD EPYC).", "r²SCAN+rVV10 single point on a slab, with a search for lower electronic states, 2 runs (84 to 86 atoms): 110 to 126 s each on 16 vCPUs (AMD EPYC).", "optB88-vdW single point on a slab, with a search for lower electronic states, 2 runs (84 to 86 atoms): 29 to 34 s each on 16 vCPUs (AMD EPYC).", "RPBE single point on a slab, with a search for lower electronic states, 2 runs (84 to 86 atoms): 28 s each on 16 vCPUs (AMD EPYC).", "rev-vdW-DF2 force constants of an adsorbate by finite differences in the DFT code (86 atoms): 174 s on 16 vCPUs (AMD EPYC)."]}